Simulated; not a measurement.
{"formula": "Sn4OF6", "space_group": "P2_12_12_1", "property": "orbital make-up of the electronic states", "method": {"name": "r²SCAN, with Löwdin's projections of the states", "program": "our DFT code", "known_error": "In our tests on 61 crystals, our DFT code and VASP agreed within 0.05 eV on a centre and 1 point on a share nine times in ten, but another choice of orbitals often changes a share by 10 to 60% of itself, and typically moves a centre by 0.1 eV, or by 0.3 for an early metal's d and 0.7 for a metal's p."}, "notes": ["Our DFT code projects the states on free atoms' orbitals, made orthogonal by Löwdin's method, and our own script averages over energy, so counts and shares are approximate.", "A shell's centre is the mean energy of the middle 80% of its filled states, over all its element's atoms, and its marks are the means around their 10% and 90% points. Its count includes its share of the bonds, so a formally empty shell has one too.", "What a shell has below the lowest energy that is counted, as in the 2s bands of N, O and F, is left out, so its count can be short.", "Energies are from the valence-band top, and states are counted down to −12 eV, or −17 for Sn 5s. A shell may have gaps between its marks, so its centre is a mean and needn't be a level. Weight in a distant band can pull a mark far out, and the centre too.", "The shares of the highest filled and the lowest empty state are means over any states that are degenerate with them. Those within 0.3 eV can differ, since a flatter band nearby can outweigh that state.", "The rest of the states lies in shells that aren't named, such as most elements' outer s, or in no orbital, as between the atoms.", "These states are calculated without spin–orbit coupling, which would split Sn 5p.", "The remaining notes are on the crystal's structure and ground state.", "The gap of a halide in r²SCAN is typically 25 to 35% too narrow, by our tests."], "structure": {"cell": {"a": 4.944, "b": 10.813, "c": 16.081}, "sites": [["Sn", "4a", 0.0374, 0.0288, 0.1911], ["Sn", "4a", 0.0357, 0.7004, 0.681], ["Sn", "4a", 0.0367, 0.9118, 0.5138], ["Sn", "4a", 0.1404, 0.3064, 0.5912], ["O", "4a", 0.1652, 0.8685, 0.6332], ["F", "4a", 0.1326, 0.7879, 0.7954], ["F", "4a", 0.1481, 0.2373, 0.9662], ["F", "4a", 0.1507, 0.5261, 0.4255], ["F", "4a", 0.153, 0.7205, 0.2978], ["F", "4a", 0.1988, 0.1209, 0.6194], ["F", "4a", 0.2284, 0.7641, 0.9644]], "relaxed_in": "r²SCAN", "starting_structure": "a calculated one from the Materials Project"}, "values": {"filled_shells": {"Sn 5s": {"electrons_per_atom": 1.6, "centre_eV": -3.6, "lower_mark_eV": -7.8, "upper_mark_eV": -0.5}, "Sn 5p": {"electrons_per_atom": 1.0, "centre_eV": -3.07, "lower_mark_eV": -5.8, "upper_mark_eV": -0.5}, "O 2p": {"electrons_per_atom": 5.0, "centre_eV": -3.38, "lower_mark_eV": -6.8, "upper_mark_eV": -1.3}, "F 2p": {"electrons_per_atom": 5.6, "centre_eV": -4.38, "lower_mark_eV": -6.5, "upper_mark_eV": -3.0}}, "shares_within_0.3_eV_of_the_valence_band_top_percent": {"Sn 5s": 48, "Sn 5p": 23, "F 2p": 16, "O 2p": 12, "the rest": 1}, "shares_within_0.3_eV_of_the_conduction_band_bottom_percent": {"Sn 5p": 76, "F 2p": 7, "O 2p": 4, "Sn 5s": 2, "the rest": 12}, "shares_of_the_highest_filled_state_percent": {"Sn 5s": 49, "Sn 5p": 22, "F 2p": 16, "O 2p": 13, "the rest": 1}, "shares_of_the_lowest_empty_state_percent": {"Sn 5p": 74, "O 2p": 7, "F 2p": 6, "Sn 5s": 2, "the rest": 12}}, "ground_state": {"method": "r²SCAN", "program": "our DFT code", "energy_above_hull_meV_per_atom": 0, "magnetic_order": "none"}, "run_times": {"this_property": ["Our DFT code, r²SCAN single point with density of states (44 atoms, 45 k-points, 220-point k-mesh for the density of states): 4.2 min on 16 vCPUs (AMD EPYC)."]}}